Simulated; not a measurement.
{"formula": "La2ZnCrO6", "space_group": "P-1", "property": "electric field gradients and quadrupole couplings", "method": {"name": "r²SCAN+U (U = 1 eV on Cr)", "program": "dft", "known_error": "In our tests on 74 crystals, none a known magnet or with a U, 83 quadrupole couplings lay typically 10% from the measured ones, but small ones can be far off, and in four salts with nearly degenerate d orbitals Fe's Mössbauer splittings were mostly 1.6 to 3 times too large."}, "notes": ["The gradients are for atoms at rest. Vzz is the tensor's principal value of largest size. A coupling is the size of eQVzz/h, for the isotope's tabulated quadrupole moment Q (Stone, IAEA, INDC(NDS)-0833, 2021). A site's number counts its element's sites in the structure's order.", "The gradients are those of the magnetic state, whose order, uneven filling of the orbitals or slight distortion can give a site a gradient or an asymmetry that the structure's symmetry forbids. Where it makes a site's atoms differ, the largest is given. An NQR line leaves out the hyperfine field of that order, which would split it.", "The remaining notes are on the crystal's structure and ground state.", "r²SCAN+U can choose the wrong magnetic order, or give one to a crystal that really has none.", "With a U, an order of the d orbitals can distort a crystal far more than it really does."], "caution": "The crystal's structure or ground state is in some doubt; see the notes after the results.", "values": {"sites": {"La": {"Vzz_1e21_V_per_m2": -10.1, "asymmetry": 0.6, "Vzz_axis": "towards a neighbouring O", "isotope": "139La", "quadrupole_coupling_size_MHz": 50.3, "highest_NQR_line_MHz": 10.4}, "Zn": {"Vzz_1e21_V_per_m2": -1.28, "asymmetry": 0.48, "isotope": "67Zn", "quadrupole_coupling_size_MHz": 3.78, "highest_NQR_line_MHz": 1.09}, "Cr": {"Vzz_1e21_V_per_m2": -8.52, "asymmetry": 0.06, "isotope": "53Cr", "quadrupole_coupling_size_MHz": 30.9, "highest_NQR_line_MHz": 15.5}, "O1": {"Vzz_1e21_V_per_m2": 4.02, "asymmetry": 0.75, "isotope": "17O", "quadrupole_coupling_size_MHz": 2.49, "highest_NQR_line_MHz": 0.687}, "O2": {"Vzz_1e21_V_per_m2": 4.78, "asymmetry": 0.06, "isotope": "17O", "quadrupole_coupling_size_MHz": 2.96, "highest_NQR_line_MHz": 0.886}, "O3": {"Vzz_1e21_V_per_m2": 4.11, "asymmetry": 0.73, "isotope": "17O", "quadrupole_coupling_size_MHz": 2.55, "highest_NQR_line_MHz": 0.704}}}, "structure": {"cell": {"a": 5.457, "b": 5.508, "c": 5.512, "alpha": 60.28, "beta": 60.83, "gamma": 89.87}, "sites": [["La", "2i", 0.2424, 0.7419, 0.5067], ["Zn", "1a", 0, 0, 0], ["Cr", "1e", 0.5, 0.5, 0], ["O", "2i", 0.2102, 0.3031, 0.0087], ["O", "2i", 0.2218, 0.306, 0.4876], ["O", "2i", 0.3421, 0.817, 0.9246]], "relaxed_in": "r²SCAN+U (U = 1 eV on Cr)", "starting_structure": "a calculated one from the Alexandria database"}, "ground_state": {"method": "r²SCAN+U", "program": "dft", "energy_above_hull_meV_per_atom": 21, "magnetic_order": "antiferromagnetic", "kind_of_order_is_decided_in_this_method": false}, "notes_on_the_results": {"notes": ["The remaining notes are on the crystal's structure and ground state.", "The crystal's relaxation began in space group R-3 with 10 atoms in the primitive cell, and didn't keep that symmetry.", "The magnetic order is undecided, since the lowest states are too close to rank with confidence.", "The gap depends on the order: in r²SCAN+U and on the same k-points, another state, with a net moment of 2.0 μB per formula unit, has a gap that is 0.21 eV narrower.", "The electrons with a U may settle in several states, and this is the lowest that a search found in this cell.", "In our tests on oxides of tetravalent or pentavalent Cr, so narrow a gap in r²SCAN with a U was typically a quarter of HSE06's. So it may be several times too narrow, though the only one that we could set against measurement was too wide."]}, "run_times": {"this_property": ["r²SCAN+U single point with electric field gradients (20 atoms, 196 k-points, spin-polarised): 59 s on 16 vCPUs (AMD EPYC)."]}}